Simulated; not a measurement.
{"formula": "Cu3AuAl2", "space_group": "C2/m", "property": "Mössbauer parameters", "of": {"nucleus": "197Au"}, "method": {"name": "r²SCAN", "program": "dft", "known_error": "Those of linear gold(I) were 11 to 38% too small, and those of square-planar gold(III) up to 1.9 mm/s off, most of all where the measured one is near zero."}, "notes": ["Spin–orbit coupling is left out, which can move the gradients at and beside Au. In our tests it moved some heavy elements' by next to nothing, and Bi's in Bi₂Se₃ by over half.", "The line was fitted to shifts from −1.47 to +2.45 mm/s, so one outside that range may be further off."], "values": {"sites": {"Au": {"isomer_shift_mm_per_s": null, "quadrupole_splitting_mm_per_s": -0.59, "Vzz_1e21_V_per_m2": -5.48, "asymmetry": 0.37, "Vzz_axis": "at 33° to its shortest bond (to Al)"}}}, "structure": {"cell": {"a": 11.986, "b": 3.924, "c": 7.905, "beta": 119.03}, "sites": [["Cu", "4i", 0.0465, 0, 0.3878], ["Cu", "4i", 0.2868, 0, 0.6059], ["Cu", "4i", 0.3852, 0, 0.3865], ["Au", "4i", 0.137, 0, 0.1184], ["Al", "4i", 0.1981, 0, 0.839], ["Al", "4i", 0.4785, 0, 0.1596]], "relaxed_in": "r²SCAN", "starting_structure": "a calculated one from the Alexandria database"}, "ground_state": {"method": "r²SCAN", "program": "dft", "energy_above_hull_meV_per_atom": 95, "magnetic_order": "none"}, "notes_on_the_results": {"notes": ["The parameters are for atoms at rest. Velocities are for the γ ray of 77.3 keV. The splitting has the sign of eQVzz, for the ground level's tabulated quadrupole moment Q of +547 mb (Stone, IAEA, INDC(NDS)-0833, 2021).", "At Au the isomer shift comes out as +2.90 mm/s.", "At Au, a coarser mesh of k-points changes the quadrupole splitting by 0.05 mm/s.", "By Löwdin's projections in the DFT code, Au's d orbitals hold 9.58 electrons, and dxy + dx²−y² − (dxz + dyz)/2 − dz² is +0.01, with z along the axis of Vzz. These counts move charge from anions to cations, so they compare only between sites with like neighbours, and to about 0.03 electron. A positive imbalance makes Vzz more positive, but uneven p orbitals, which aren't counted, often outweigh it.", "The isomer shift is against a source in Pt, from the density at the nucleus by a straight line that is fitted to the measured shifts of 12 sites. It misses those by nearly a fifth of their range, so the shift isn't given as a value."]}, "run_times": {"this_property": ["r²SCAN single point with electric field gradients (12 atoms, 1,152 k-points): 2.4 min on 4 vCPUs (Intel Xeon).", "r²SCAN single point with electric field gradients on a coarser k-mesh as a check (12 atoms, 640 k-points): 74 s on 4 vCPUs (Intel Xeon).", "r²SCAN single point (12 atoms, 648 k-points): 29 s on 16 vCPUs (Intel Xeon).", "Together these used 22 vCPU-minutes."]}}